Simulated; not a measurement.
{"material": "amorphous B₃₅C₂₈N₂₇H₁₀ at 2.895 g/cm³", "family": "covalent amorphous films", "design": {"base": "B", "second": "N", "second_percent": 27, "third": "H", "third_percent": 10, "fourth": "C", "fourth_percent": 28, "packing": 89}, "nominal_atomic_percent": {"B": 35.0, "C": 28.0, "H": 10.0, "N": 27.0}, "method": "One cell of this glass, which learned potentials quenched from the melt and DFT then relaxed. One cell's values scatter about the glass's. Springs hindered gas molecules from forming while it was hot, and where there is Si they also hinder any O from bonding to C or H. The density is an input. So fast a quench leaves far more dangling bonds than a real film has, and the composition may really crystallise or unmix. VASP then calculated the cells in r²SCAN+rVV10 at one k-point, without spin. A cell counts as relaxed if no force is over 0.15 eV/Å. A learned potential proposes how the ions follow a strain or a field, and directions in which it slides are pinned. That can leave one cell's modulus a fifth too high. The moduli are Voigt's averages, an upper bound. Neighbours are counted within 0.4 Å of the sum of their covalent radii but not across four-membered rings, and their means are over the atoms other than hydrogen. The mean bond length averages each kind of bond's median, and leaves out bonds to hydrogen. The formation energy is from the elements' crystals and molecules, whose runs had their own cutoff and k-meshes, with no correction. The electrons' responses are plain r²SCAN's. The spectrum is of independent electrons on a finer mesh, with the empty bands raised by HSE06's shift. The index is at 633 nm, from ε∞ in a finite field, with that spectrum's dispersion. A defect's absorption can pull a cell's index below √ε∞.", "check_against_measurements": {"summary": "Against measurements on deposited films, at their measured densities, this method's mean error, and its root-mean-square error in a change, were: Young's modulus 15% high and 31% (9 cases, and 4 with no value); index 31% high and 76% (10 cases, and 7 with no value); dielectric constant κ 4% low and 23% (13 cases, and 1 with no value). Over amorphous materials of all sorts, they were 1% high and 2% for 50 bond lengths, and 1% high and 13% for 53 coordination numbers. The index did no better than predicting no change. No formation energy or thermal conductivity was compared.", "properties": {"Young's modulus": {"bar": "missed, with an error in a change of 31%, against a bar of 22% and 143% for predicting no change", "least_change_taken_as_resolved": "37%"}, "dielectric constant κ": {"bar": "missed, with an error in a change of 23%, against a bar of 15% and 40% for predicting no change", "least_change_taken_as_resolved": "27%"}, "mean bond length": {"bar": "missed, with an error in a change of 2.7% among films, against a bar of 2% and 22% for predicting no change", "least_change_taken_as_resolved": "4%"}, "mean coordination number": {"bar": "missed, with an error in a change of 13% (15% among films), against a bar of 10% and 69% for predicting no change", "least_change_taken_as_resolved": "17%"}}, "failed": {"refractive index": "an error in a change of 76%, against a bar of 3.5% and 18% for predicting no change"}}, "atoms_in_the_cell": {"B": 38, "C": 31, "H": 11, "N": 29}, "density_g_per_cm3": 2.895, "youngs_modulus_gpa": 468.565, "mean_coordination": 3.847, "mean_bond_length_angstrom": 1.566, "formation_energy_ev_per_atom": -0.174, "pressure_gpa": 14.127, "static_dielectric_constant": 8.92, "refractive_index": 2.632, "bulk_modulus_gpa": 295.785, "shear_modulus_gpa": 189.552, "electronic_dielectric_constant": 6.182, "hse06_gap_between_levels_at_gamma_ev": 1.622, "failures": [], "structure_from_the_learned_potential": {"cubic_cell_side_angstrom": 8.83, "positions_angstrom": {"B": [[2.719, 5.896, 6.146], [8.797, 7.179, 3.611], [3.868, 2.556, 5.978], [6.362, 3.893, 2.817], [0.482, 2.626, 8.276], [6.856, 5.774, 8.331], [6.093, 0.053, 5.326], [8.205, 4.822, 7.345], [1.521, 2.272, 4.828], [8.191, 0.922, 3.824], [3.393, 2.184, 0.418], [8.152, 0.524, 7.324], [1.783, 4.021, 7.665], [6.992, 2.519, 8.418], [8.683, 7.228, 8.552], [3.903, 6.278, 3.483], [3.041, 0.715, 5.276], [8.085, 2.618, 5.972], [7.46, 0.205, 0.857], [4.31, 2.662, 3.638], [7.337, 4.105, 8.639], [4.567, 7.214, 7.546], [8.398, 1.947, 1.719], [1.286, 6.064, 3.028], [5.872, 1.847, 4.521], [7.17, 4.052, 4.958], [5.785, 1.691, 1.742], [1.908, 2.086, 7.464], [1.221, 7.203, 1.793], [0.833, 4.734, 5.359], [3.935, 6.054, 0.01], [6.552, 6.375, 4.653], [5.361, 0.909, 7.154], [4.556, 7.153, 5.089], [8.821, 5.166, 1.041], [1.787, 1.13, 1.069], [4.757, 4.719, 5.024], [8.586, 2.719, 3.271]], "C": [[3.192, 6.609, 7.454], [2.873, 4.601, 1.666], [5.732, 0.348, 2.663], [2.012, 8.551, 1.939], [6.457, 8.213, 1.72], [4.419, 8.682, 7.724], [4.874, 1.904, 0.491], [1.786, 7.029, 5.413], [5.199, 6.235, 2.396], [4.37, 3.208, 7.349], [3.255, 3.537, 8.346], [2.844, 5.899, 2.363], [1.305, 7.817, 6.598], [3.808, 7.837, 3.983], [1.09, 3.644, 2.969], [2.482, 8.122, 4.613], [3.064, 0.019, 7.943], [7.152, 5.198, 0.9], [4.695, 1.111, 5.514], [2.293, 7.72, 7.578], [3.435, 4.642, 0.391], [5.431, 2.297, 8.081], [5.928, 4.947, 1.791], [2.278, 3.432, 2.145], [1.682, 0.007, 3.474], [6.446, 7.03, 2.531], [2.804, 2.147, 1.842], [3.918, 6.781, 1.502], [4.228, 0.072, 2.958], [3.561, 8.268, 1.732], [3.441, 1.522, 3.073]], "H": [[7.77, 6.832, 6.662], [5.249, 5.435, 7.199], [3.928, 8.827, 0.89], [2.523, 4.036, 4.415], [6.573, 8.134, 7.091], [0.108, 8.741, 5.44], [5.716, 8.05, 0.922], [5.185, 4.44, 1.175], [6.065, 2.903, 6.307], [4.886, 4.117, 7.058], [8.355, 4.76, 3.051]], "N": [[8.352, 4.215, 5.941], [0.516, 4.894, 2.478], [0.847, 6.239, 4.564], [7.369, 6.717, 3.449], [0.004, 1.983, 4.739], [0.613, 1.99, 0.802], [6.66, 0.672, 3.966], [2.356, 1.937, 6.084], [5.566, 2.715, 2.982], [1.828, 4.758, 6.432], [2.315, 1.293, 3.934], [3.912, 5.835, 5.074], [0.34, 8.72, 6.417], [8.159, 2.054, 7.418], [0.506, 6.554, 0.748], [6.632, 2.723, 5.488], [0.351, 4.228, 8.456], [6.139, 5.062, 5.011], [6.728, 0.238, 6.731], [7.586, 3.837, 3.541], [5.923, 7.426, 5.303], [2.471, 1.145, 8.44], [1.527, 3.767, 4.366], [5.458, 6.095, 7.94], [0.243, 8.624, 3.625], [8.241, 8.592, 8.621], [7.138, 1.673, 1.017], [8.054, 6.357, 7.507], [4.075, 3.479, 4.795]]}}, "structure_relaxed_by_dft": {"cubic_cell_side_angstrom": 8.83, "positions_angstrom": {"B": [[2.786, 5.949, 6.153], [8.813, 7.179, 3.581], [3.895, 2.577, 5.933], [6.332, 3.843, 2.682], [0.446, 2.679, 8.344], [6.879, 5.809, 8.345], [6.107, 8.814, 5.316], [8.2, 4.804, 7.326], [1.532, 2.294, 4.848], [8.176, 0.939, 3.823], [3.42, 2.114, 0.399], [8.159, 0.533, 7.323], [1.756, 4.064, 7.702], [6.955, 2.513, 8.421], [8.717, 7.219, 8.526], [3.887, 6.238, 3.487], [3.033, 0.736, 5.291], [8.116, 2.612, 5.972], [7.459, 0.174, 0.828], [4.405, 2.628, 3.506], [7.25, 4.106, 8.632], [4.644, 7.386, 7.835], [8.313, 1.953, 1.726], [1.285, 6.057, 3.052], [5.838, 1.754, 4.711], [7.17, 4.008, 4.902], [5.696, 1.574, 1.601], [1.97, 2.191, 7.513], [1.155, 7.228, 1.831], [0.876, 4.734, 5.391], [3.905, 6.089, 0.044], [6.576, 6.328, 4.664], [5.356, 0.898, 7.04], [4.57, 7.107, 5.06], [8.823, 5.187, 1.028], [1.731, 1.158, 1.181], [4.798, 4.676, 4.982], [8.565, 2.711, 3.311]], "C": [[3.307, 6.749, 7.428], [2.824, 4.58, 1.641], [5.719, 0.322, 2.671], [1.944, 8.554, 2.005], [6.484, 8.182, 1.729], [4.451, 0.062, 8.156], [4.794, 1.395, 0.208], [1.815, 7.033, 5.425], [5.174, 6.243, 2.442], [4.457, 3.234, 7.302], [3.385, 3.491, 8.352], [2.799, 5.881, 2.377], [1.312, 7.854, 6.574], [3.793, 7.823, 4.013], [1.075, 3.632, 2.991], [2.485, 8.136, 4.635], [2.989, 0.084, 8.022], [7.162, 5.216, 0.89], [4.662, 1.058, 5.552], [2.338, 7.814, 7.555], [3.43, 4.64, 0.356], [5.483, 2.208, 7.917], [5.92, 5.023, 1.793], [2.258, 3.413, 2.119], [1.666, 0.024, 3.526], [6.437, 7.036, 2.57], [2.819, 2.115, 1.813], [3.861, 6.782, 1.545], [4.199, 0.06, 2.97], [3.478, 8.249, 1.794], [3.446, 1.513, 3.068]], "H": [[7.782, 6.795, 6.64], [5.242, 5.65, 7.159], [3.788, 8.805, 0.959], [2.559, 4.05, 4.387], [6.631, 8.086, 7.082], [0.029, 8.628, 5.408], [5.735, 8.021, 0.938], [5.171, 4.567, 1.142], [6.132, 2.918, 6.365], [4.967, 4.165, 7.052], [8.385, 4.828, 2.994]], "N": [[8.377, 4.194, 5.925], [0.496, 4.891, 2.501], [0.863, 6.243, 4.586], [7.376, 6.717, 3.471], [0.012, 1.99, 4.748], [0.55, 2.043, 0.867], [6.621, 0.709, 3.944], [2.374, 1.982, 6.112], [5.441, 2.735, 2.565], [1.874, 4.814, 6.484], [2.322, 1.315, 3.956], [3.93, 5.789, 5.074], [0.315, 8.684, 6.385], [8.221, 2.048, 7.412], [0.542, 6.564, 0.737], [6.646, 2.685, 5.525], [0.361, 4.247, 8.456], [6.165, 5.025, 5.012], [6.735, 0.191, 6.712], [7.499, 3.721, 3.498], [5.919, 7.383, 5.297], [2.329, 1.163, 8.495], [1.564, 3.778, 4.376], [5.502, 6.199, 7.976], [0.222, 8.638, 3.658], [8.255, 8.578, 8.609], [7.081, 1.632, 0.967], [8.09, 6.337, 7.489], [4.182, 3.419, 4.693]]}}, "run_times": ["melt and quenches on learned NEPs in LAMMPS, and an anneal on PET-MAD-S 1.6, 6 runs (108 to 111 atoms): 6,543 to 6,775 s each on 4 vCPUs (AMD EPYC).", "r²SCAN+rVV10 relaxation in VASP, 5 runs (108 to 111 atoms): 376 to 1,231 s each on 16 vCPUs (AMD EPYC, Intel Xeon).", "r²SCAN response to a field in VASP, 3 runs (109 to 111 atoms): 729 to 1,214 s each on 16 vCPUs (AMD EPYC).", "r²SCAN+rVV10 force constants in VASP, 2 runs (109 to 111 atoms): 737 to 2,155 s each on 16 vCPUs (AMD EPYC).", "r²SCAN+rVV10 elastic constants in VASP, 4 runs (108 to 111 atoms): 806 to 1,232 s each on 16 vCPUs (AMD EPYC).", "HSE06 levels in VASP, 3 runs (109 to 111 atoms): 43 to 93 s each on 16 vCPUs (AMD EPYC, Intel Xeon).", "r²SCAN optical spectrum in VASP, 3 runs (109 to 111 atoms): 192 to 445 s each on 16 vCPUs (AMD EPYC, Intel Xeon).", "r²SCAN+rVV10 force constants in VASP, with no result: 550 s on 16 vCPUs (AMD EPYC).", "r²SCAN+rVV10 elastic constants in VASP, with no result: 404 s on 16 vCPUs (AMD EPYC)."]}